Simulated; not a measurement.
{"step": "BCl3* → BCl2* + Cl*", "face": "Ir(111)", "about": "Part of a network of reactions for the thermal atomic layer deposition of Ir on itself. The slab was cut from the crystal at rev-vdW-DF2's lattice (a = 3.859 Å), and is 11.1 Å thick, with its lowest 67% of atoms held. In rev-vdW-DF2's tests of this slab with Cl, CO and an adatom, a finer k-mesh than the energies' moved an energy of adsorption by up to 0.02 eV (1.0%), a wider cell (where the site was the same) by 0.05 eV (2.3%), and more held layers by 0.06 eV (2.9%), where the percentages are of those energies' mean size.", "method": "Plane-wave PAW DFT in our DFT code. rev-vdW-DF2 made the structures and vibrations, from starts that learned potentials proposed, and r²SCAN+rVV10, optB88-vdW and RPBE are single points on those structures. optB88-vdW is close kin to rev-vdW-DF2, so their agreement shows little, and RPBE has no dispersion, so it binds large fragments too weakly. A star marks what is adsorbed. Each fragment is alone in its cell on a clean face, where a film that grows is crowded and rough. Energies are electronic, with no zero-point energy unless they say so. The slab is Ir96, with its lowest 64 atoms held, in a cell of 1.03 nm² by 27.5 Å, with a dipole correction. Its k-mesh is 2×2 shifted for structures and 3×3 shifted for energies, which are extrapolated from a Gaussian smearing of 0.2 eV. Each energy had a search for lower electronic states. rev-vdW-DF2's also tested for a magnet, and the other methods have spin only where it found one. Wavenumbers are with the slab held still, so by the reduced mass the stretch of a bond to one of its atoms is too low, by up to about half where that atom is much the lighter. Reactants and products are each at their lowest found, and apart, from runs that aren't among those timed here. Free molecules and solids were relaxed in rev-vdW-DF2 too, in cells and meshes of their own, and each method has one cutoff for them and the slab. Atoms count as bonded within 1.22 times the sum of their covalent radii plus 0.1 Å, and hollows of different stacking aren't told apart.", "search": "The learned potential PET-MAD began 18 scans and 40 guesses with the bonds half made, and refined the lowest, which it also tried at 24 other places. Another learned potential climbed from 32 copies of the lowest tops. DFT tried 3 of the lowest paths, and a lower one may exist. Moves between sites and conformers are taken to be faster than the step. One calculator jumped between all these structures, which is the likely cause of any warning on its trajectory's energy.", "known_errors": ["Against 15 barriers of small molecules on Ru, Rh, Ir and NiAl, derived from measurements (three are those of functionals that match molecular beams, one of them RPBE), the mean absolute error was 0.41 eV (46% of the mean size) in rev-vdW-DF2, 0.50 (55%) in r²SCAN+rVV10, 0.35 (39%) in optB88-vdW and 0.16 (18%) in RPBE. On average rev-vdW-DF2 put the 7 from the gas 0.56 eV (77%) too low, the 5 splittings on the surface 0.29 eV (31%) too low and the 3 recombinations 0.28 eV (22%) too high. In rev-vdW-DF2, 29 differences between them of over 0.2 eV (0.87 on average) were 58% off, and 86% had the right sign. So rev-vdW-DF2 missed our pass mark (0.2 eV and 25%, with differences under 50% off and 85% right in sign). RPBE met it. Trends between faces are barely tested. No measured case had a halogen, a precursor or a large ligand, or was on Mo or a silicide.", "A random 162 steps were searched again on PET-MAD alone, about three times as hard and from another seed. In rev-vdW-DF2 its top was over 0.1 eV lower (about 14% of a typical barrier) in 24, and that much higher in 11. Only 10 of the lower ones were converged saddles that lead to the products, and those were at most 0.5 eV lower.", "As a test of the program alone, VASP made r²SCAN+rVV10 single points on the same structures for 1099 steps of smaller fragments without spin. Its barriers differed from our DFT code's by a mean 0.004 eV (0.6% of their mean size), and by at most 0.03."], "outcome": "The top is a saddle that was converged on DFT's forces, with a negative curvature along its mode. DFT relaxations from its two sides gave the structures before and after it. Those could stop at 0.05 eV/Å, so either may be a shelf and no true minimum.", "top_above_the_reactants_eV": {"rev-vdW-DF2": 0.1, "r²SCAN+rVV10": 0.09, "optB88-vdW": 0.09, "RPBE": 0.1, "range": "0.01 eV, of values near zero (0.01 eV without RPBE)"}, "top_above_the_free_molecule_eV": {"rev-vdW-DF2": -1.15, "r²SCAN+rVV10": -1.5, "optB88-vdW": -1.14, "RPBE": 0.12, "range": "1.62 eV, 166% of their mean size (0.36 eV without RPBE)", "signs": "differ, but only by RPBE's"}, "reaction_energy_eV": {"rev-vdW-DF2": -0.53, "r²SCAN+rVV10": -0.63, "optB88-vdW": -0.45, "RPBE": -0.44, "range": "0.19 eV, 37% of their mean size (0.18 eV without RPBE)", "signs": "agree"}, "rates": {"about": "By transition-state theory, at kT/h over the highest in free energy of the top and the two sides, with no tunnelling, diffusion or count of equivalent paths. Where two fragments meet, a constant is per site, and is to be multiplied by both coverages. The adsorbate's atoms vibrate harmonically on a rigid slab, with imaginary modes and those under 50 cm⁻¹ raised to that, which understates the entropy of what is loosely bound.", "°C": [200, 300, 400], "forward": {"rev-vdW-DF2_zero_point_change_to_the_top_eV": -0.01, "rev-vdW-DF2_prefactor_over_the_top_at_300_°C_per_s": "7.7e+12", "log10_rate_constant_per_s": {"rev-vdW-DF2": [11.9, 12.1, 12.2], "r²SCAN+rVV10": [12.1, 12.2, 12.4], "optB88-vdW": [12.1, 12.2, 12.4], "RPBE": [11.9, 12.1, 12.3], "range": [0.2, 0.1, 0.2], "range_without_RPBE": [0.2, 0.1, 0.2]}}, "backward": {"rev-vdW-DF2_zero_point_change_to_the_top_eV": 0.0, "rev-vdW-DF2_prefactor_over_the_top_at_300_°C_per_s": "4.3e+12", "log10_rate_constant_per_s": {"rev-vdW-DF2": [5.9, 7.1, 7.9], "r²SCAN+rVV10": [5.0, 6.3, 7.3], "optB88-vdW": [6.9, 7.9, 8.6], "RPBE": [6.9, 7.9, 8.6], "range": [1.9, 1.6, 1.3], "range_without_RPBE": [1.9, 1.6, 1.3]}}, "from_the_gas": {"about": "Of an ideal gas that is trapped at every collision, and then either leaves or takes this step, on 15 sites a nm².", "collisions_per_site_and_s_at_10_Pa": [7500.0, 6800.0, 6300.0], "log10_chance_per_collision": {"rev-vdW-DF2": [0.0, 0.0, 0.0], "r²SCAN+rVV10": [0.0, 0.0, 0.0], "optB88-vdW": [0.0, 0.0, 0.0], "RPBE": [-5.6, -5.2, -4.9], "range": [5.6, 5.2, 4.9], "range_without_RPBE": [0.0, 0.0, 0.0]}}}, "in_rev-vdW-DF2": {"apart": {"BCl3*": "B to 1 Ir; Cl to 1 Ir (×2)", "Cl*": "Cl to 3 Ir", "BCl2*": "B to 2 Ir; Cl to 1 Ir"}, "along_the_path": {"before": {"eV_against_the_top_on_the_structures_mesh": -0.08, "parting_B2–Cl3_Å": 1.98, "bonded": "Cl to 1 Ir (×2); B to 1 Ir"}, "top": {"eV_against_the_top_on_the_structures_mesh": 0.0, "parting_B2–Cl3_Å": 2.41, "bonded": "Cl to 1 Ir (×2); B to 1 Ir"}, "after": {"eV_against_the_top_on_the_structures_mesh": -0.42, "parting_B2–Cl3_Å": 3.49, "bonded": "Cl to 1 Ir; B to 1 Ir; Cl to 3 Ir"}}, "at_the_top": {"bonds_to_the_slab_Å": {"Cl1–Ir(s)": [2.46], "B2–Ir(s)": [2.06], "Cl3–Ir(s)": [2.38]}, "own_bonds_Å": {"Cl1–B2": 1.91, "B2–Cl4": 1.76}, "bader_charge_e": -0.25, "bader_charges_e": {"Cl1": -0.51, "B2": 1.31, "Cl3": -0.39, "Cl4": -0.67}, "work_function_eV": {"clean": 5.75, "with_it": 5.72}, "d_band_centre_of_the_bonded_atoms_when_clean_eV": -2.13, "largest_move_of_a_slab_atom_Å": 0.12, "wavenumbers_cm-1": "182i 51 64 78 123 182 212 235 270 317 544 838", "structure_Å": "Cl1 0.00 0.00 2.46; B2 1.23 -1.42 2.12; Cl3 3.11 0.08 2.36; Cl4 1.41 -2.52 3.49; Ir(s) -0.01 0.50 0.06; Ir(s) 1.38 -1.88 0.12; Ir(s) 2.79 0.50 0.04"}}, "notes": ["No barrier was sought between the gas and its adsorbed state."], "run_times": ["a search for a fragment's poses with the learned potential PET-MAD (100 atoms): 463 s on 16 vCPUs (Intel Xeon).", "a search for a step's saddles with the learned potential PET-MAD (100 atoms): 695 s on 16 vCPUs (AMD EPYC).", "rev-vdW-DF2 search for a saddle and its ends in our DFT code, with the learned potential PET-MAD choosing the steps, 2 runs (100 atoms): 719 to 1,094 s each on 16 vCPUs (AMD EPYC, Intel Xeon).", "rev-vdW-DF2 relaxation of a slab in our DFT code (96 atoms): 58 s on 16 vCPUs (AMD EPYC).", "rev-vdW-DF2 single point on a slab in our DFT code, with a search for lower electronic states, 3 runs (96 to 100 atoms): 30 to 2,049 s each on 16 vCPUs (AMD EPYC, Intel Xeon).", "r²SCAN+rVV10 single point on a slab in our DFT code, with a search for lower electronic states, 2 runs (96 to 100 atoms): 206 to 216 s each on 16 vCPUs (AMD EPYC).", "optB88-vdW single point on a slab in our DFT code, with a search for lower electronic states, 2 runs (96 to 100 atoms): 52 to 95 s each on 16 vCPUs (AMD EPYC, Intel Xeon).", "RPBE single point on a slab in our DFT code, with a search for lower electronic states, 2 runs (96 to 100 atoms): 39 to 181 s each on 16 vCPUs (AMD EPYC, Intel Xeon).", "searches for saddles and their ends with a learned potential, and not DFT (100 atoms): 10 s on one shared H100.", "rev-vdW-DF2 force constants of an adsorbate by finite differences in our DFT code (100 atoms): 2,146 s on 16 vCPUs (Intel Xeon)."]}